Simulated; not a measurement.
{"material": "Im-3m Nb(100) on Pm-3m PdCu₃(100)", "family": "joints between two conductors", "design": {"substrate": "PdCu3", "film": "Nb", "fit": 1}, "method": "One abrupt interface between two stoichiometric slabs in vacuum, at 0 K, with the film strained to the substrate. Indices are on the axes of each space group's standard setting. Each crystal was relaxed beforehand in r²SCAN+rVV10 in VASP. The learned potential PET-MAD ranked its faces and endings, and with D3 chose the arrangement, and but for magnetic metals and some other magnets set the film's thinning and inner displacements and each slab's far face, which DFT holds as they are. r²SCAN+rVV10 in our DFT code (PAW, 480 eV, dipole correction) relaxed up to 6 Å on each side of the interface, and the same atoms of each slab alone, for up to three pairs of endings. The values are those of the pair with the highest work of separation less the cost of its two cuts, which is the potential's less what the bare slabs gain in DFT.", "check_against_measurements": {"summary": "The works were compared with published values for 30 pairs. The 6 pairs of solid elements, whose values rest on estimated surface energies, were 0.27 J/m² off (root mean square), but the 24 of a metal on a carbide, nitride or boride, mostly measured as liquid drops and then raised by 28% (the median by which the solid metals' calculated surface energies exceed their liquids' measured surface tensions), were 1.3 J/m² too high on average, and their differences hardly beat predicting none (1.15 against 1.26 J/m²). The work functions of 41 faces, nearly all of elements, were 0.31 eV off, and 0.11 eV too low on average. Works between other compounds, and the distance, are unchecked. About a fifth of the library was added after this comparison: most of its magnets, ordered alloys and semimetals, every crystal of over 24 atoms, and those with Pr, Nd or a noble gas.", "properties": {"work of separation": {"bar": "missed, with an error in a change of 1.18 J/m², against a bar of 0.45 and 1.44 for predicting no change", "least_change_taken_as_resolved": "1.45 J/m²"}, "contact potential": {"bar": "missed, with an error in a change of 0.41 eV, against a bar of 0.30 and 0.82 for predicting no change", "least_change_taken_as_resolved": "0.45 eV"}}}, "warnings": ["Nothing tests how far the two crystals would react in time, or whether this interface could be grown. Other faces, endings or oxygen contents can give very different values."], "substrate": {"formula": "PdCu3", "space_group": "Pm-3m", "lattice_lengths_A": [3.665, 3.665, 3.665], "face": "(100)", "cells_in_the_ending": 1, "outer_planes_before_relaxing": "PdCu, Cu₂ at 1.8 Å", "on_the_relaxed_bare_face": "each element's outermost atom lies at a depth of 0.0 Å for Pd and 0.1 Å for Cu", "bare_work_function_eV": 4.92}, "film": {"formula": "Nb", "space_group": "Im-3m", "lattice_lengths_A": [3.294, 3.294, 3.294], "face": "(100)", "cells_in_the_ending": 1, "outer_planes_before_relaxing": "Nb, Nb at 1.6 Å", "note": "The lattice lengths are the unstrained crystal's, and the bare levels the strained film's.", "bare_work_function_eV": 3.67}, "fit": "5 cells of Nb(100) on 4 of PdCu₃(100), with [012] along [010], in 53.7 Å² and 99 atoms; the film is strained by −0.5% and −0.5% in the plane and +0.8% along its normal", "values": {"work_of_separation_J_per_m2": 3.84, "shortest_distance_across_A": 2.52, "contact_potential_eV": -1.25}, "standard_errors": {}, "definitions": {"work_of_separation_J_per_m2": "The energy to part the interface into two relaxed slabs, with the film still strained.", "shortest_distance_across_A": "The shortest distance between an atom of the substrate and one of the film.", "contact_potential_eV": "The film's work function less the substrate's, on the bare faces that join."}, "search": ["the learned potential PET-MAD, with D3's dispersion, relaxed 32 placings of 2 pairs of endings, and has a work of separation of 4.09 J/m² for this one", "PdCu₃ ends, before relaxing and in one cell of its face, in PdCu, Cu₂ at 1.8 Å"], "other_endings": ["in the same DFT with PdCu₃ ending in Cu₂, PdCu at 1.8 Å, which ranks 0.33 J/m² behind: contact potential −0.93 eV and work of separation 3.52 J/m², with a bare work function of 4.60 eV for PdCu₃ and Nb–Cu nearest across (its joined cell's furthest atom, of Cu, moved 1.35 Å; less sure, for a rearranged joined cell)"], "bonding": "shortest distance across 2.52 Å (Nb–Pd, the film's atom first); contacts within 1.17 times their covalent radii and 0.7 Å of both atoms' shortest: Nb–Pd 22.3 per nm² at 2.52–3.06 Å, Nb–Cu 18.6 per nm² at 2.56–3.40 Å", "structure": {"cell_A": [[7.33, 0.0, 0.0], [0.0, 7.33, 0.0], [0.0, 0.0, 38.4]], "symbols": "Cu Cu Pd Cu Cu Cu Pd Cu Cu Cu Pd Cu Cu Cu Pd Cu Cu Cu Pd Cu Cu Cu Pd Cu Cu Cu Pd Cu Cu Cu Pd Cu Cu Cu Pd Cu Cu Cu Pd Cu Cu Cu Pd Cu Cu Cu Pd Cu Cu Cu Pd Cu Cu Cu Pd Cu Cu Cu Pd Cu Cu Cu Pd Cu Nb Nb Nb Nb Nb Nb Nb Nb Nb Nb Nb Nb Nb Nb Nb Nb Nb Nb Nb Nb Nb Nb Nb Nb Nb Nb Nb Nb Nb Nb Nb Nb Nb Nb Nb", "substrate_atoms": 64, "positions_from_the_learned_potential_A": [[7.33, 1.83, 6.98], [1.83, 7.33, 6.98], [7.33, 7.33, 8.75], [1.83, 1.83, 8.75], [7.32, 1.83, 10.57], [1.83, 7.33, 10.57], [0.0, 0.0, 12.38], [1.83, 1.83, 12.38], [0.0, 1.83, 14.21], [1.83, 0.0, 14.21], [0.02, 0.04, 16.03], [1.84, 1.83, 16.04], [0.08, 1.87, 17.95], [1.8, 0.08, 17.95], [7.1, 7.29, 19.78], [1.83, 1.83, 19.97], [7.33, 5.5, 6.98], [1.83, 3.66, 6.98], [7.33, 3.66, 8.75], [1.83, 5.5, 8.75], [7.32, 5.5, 10.57], [1.83, 3.66, 10.57], [0.0, 3.67, 12.38], [1.83, 5.5, 12.38], [0.0, 5.5, 14.21], [1.83, 3.67, 14.21], [0.04, 3.64, 16.03], [1.84, 5.5, 15.96], [0.13, 5.52, 17.73], [1.87, 3.59, 17.95], [7.3, 3.91, 19.79], [1.83, 5.5, 19.49], [3.66, 1.83, 6.98], [5.49, 7.33, 6.98], [3.66, 7.33, 8.75], [5.49, 1.83, 8.75], [3.66, 1.83, 10.57], [5.5, 7.33, 10.57], [3.67, 0.0, 12.38], [5.5, 1.83, 12.38], [3.67, 1.83, 14.21], [5.5, 0.0, 14.21], [3.63, 0.02, 16.03], [5.5, 1.83, 15.96], [3.58, 1.8, 17.95], [5.47, 0.13, 17.73], [3.7, 7.08, 19.8], [5.49, 1.82, 19.49], [3.66, 5.5, 6.98], [5.49, 3.66, 6.98], [3.66, 3.66, 8.75], [5.49, 5.5, 8.75], [3.66, 5.5, 10.57], [5.5, 3.66, 10.57], [3.67, 3.67, 12.38], [5.5, 5.5, 12.38], [3.67, 5.5, 14.21], [5.5, 3.67, 14.21], [3.65, 3.62, 16.03], [5.5, 5.5, 16.05], [3.54, 5.46, 17.74], [5.53, 3.53, 17.74], [3.93, 3.7, 19.82], [5.5, 5.5, 19.02], [6.96, 2.56, 31.42], [1.83, 1.84, 29.94], [2.57, 4.04, 28.27], [1.83, 1.84, 26.6], [2.51, 4.04, 24.96], [1.82, 1.83, 23.3], [2.26, 4.05, 21.68], [1.1, 6.96, 31.42], [3.3, 6.23, 29.94], [4.03, 1.1, 28.27], [3.3, 6.24, 26.6], [4.04, 1.16, 24.96], [3.36, 6.26, 23.28], [4.05, 1.37, 21.69], [4.03, 1.1, 31.42], [6.23, 0.37, 29.94], [6.97, 2.57, 28.27], [6.23, 0.37, 26.6], [6.95, 2.52, 24.96], [6.25, 0.3, 23.29], [6.93, 2.28, 21.69], [5.5, 5.5, 31.42], [0.37, 4.77, 29.94], [1.1, 6.97, 28.27], [0.37, 4.77, 26.6], [1.15, 6.95, 24.96], [0.29, 4.74, 23.29], [1.37, 6.94, 21.69], [2.57, 4.03, 31.42], [4.77, 3.3, 29.94], [5.5, 5.5, 28.27], [4.77, 3.3, 26.6], [5.49, 5.5, 24.9], [4.72, 3.37, 23.27], [5.49, 5.5, 21.6]], "relaxed_positions_A": [[7.33, 1.83, 6.98], [1.83, 7.33, 6.98], [7.33, 7.33, 8.75], [1.83, 1.83, 8.75], [7.32, 1.83, 10.57], [1.83, 7.33, 10.57], [0.0, 0.0, 12.38], [1.83, 1.83, 12.38], [0.0, 1.83, 14.21], [1.83, 0.0, 14.21], [0.02, 0.04, 16.05], [1.83, 1.83, 16.07], [0.08, 1.86, 17.98], [1.81, 0.07, 17.98], [7.11, 7.29, 19.83], [1.83, 1.83, 20.01], [7.33, 5.5, 6.98], [1.83, 3.66, 6.98], [7.33, 3.66, 8.75], [1.83, 5.5, 8.75], [7.32, 5.5, 10.57], [1.83, 3.66, 10.57], [0.0, 3.67, 12.38], [1.83, 5.5, 12.38], [0.0, 5.5, 14.21], [1.83, 3.67, 14.21], [0.04, 3.65, 16.05], [1.83, 5.5, 15.99], [0.13, 5.53, 17.77], [1.86, 3.59, 17.98], [7.29, 3.9, 19.85], [1.84, 5.5, 19.55], [3.66, 1.83, 6.98], [5.49, 7.33, 6.98], [3.66, 7.33, 8.75], [5.49, 1.83, 8.75], [3.66, 1.83, 10.57], [5.5, 7.33, 10.57], [3.67, 0.0, 12.38], [5.5, 1.83, 12.38], [3.67, 1.83, 14.21], [5.5, 0.0, 14.21], [3.63, 0.02, 16.04], [5.5, 1.83, 15.99], [3.59, 1.81, 17.98], [5.46, 0.13, 17.77], [3.7, 7.1, 19.85], [5.5, 1.82, 19.55], [3.66, 5.5, 6.98], [5.49, 3.66, 6.98], [3.66, 3.66, 8.75], [5.49, 5.5, 8.75], [3.66, 5.5, 10.57], [5.5, 3.66, 10.57], [3.67, 3.67, 12.38], [5.5, 5.5, 12.38], [3.67, 5.5, 14.21], [5.5, 3.67, 14.21], [3.65, 3.63, 16.04], [5.5, 5.5, 16.07], [3.54, 5.46, 17.78], [5.53, 3.54, 17.78], [3.92, 3.7, 19.87], [5.5, 5.5, 19.08], [6.96, 2.57, 31.46], [1.83, 1.84, 29.98], [2.56, 4.04, 28.32], [1.83, 1.84, 26.65], [2.54, 4.05, 24.99], [1.82, 1.84, 23.41], [2.29, 4.05, 21.78], [1.09, 6.97, 31.46], [3.29, 6.24, 29.98], [4.03, 1.11, 28.32], [3.29, 6.24, 26.65], [4.04, 1.13, 24.99], [3.34, 6.26, 23.34], [4.04, 1.36, 21.78], [4.03, 1.1, 31.46], [6.23, 0.37, 29.98], [6.96, 2.57, 28.32], [6.23, 0.37, 26.65], [6.94, 2.55, 24.99], [6.25, 0.33, 23.34], [6.94, 2.31, 21.78], [5.49, 5.5, 31.46], [0.36, 4.77, 29.98], [1.1, 6.97, 28.32], [0.36, 4.77, 26.65], [1.12, 6.96, 24.99], [0.31, 4.74, 23.34], [1.34, 6.95, 21.78], [2.56, 4.03, 31.46], [4.76, 3.3, 29.98], [5.49, 5.51, 28.32], [4.76, 3.31, 26.65], [5.49, 5.5, 24.92], [4.73, 3.35, 23.33], [5.49, 5.51, 21.65]], "largest_force_eV_per_A": 0.037}, "run_times": ["structure search with the learned potential PET-MAD and D3 (99 atoms): 238 s on 16 vCPUs (AMD EPYC).", "r²SCAN+rVV10 relaxation of a slab in our DFT code, 5 runs (35 to 99 atoms): 37 to 494 s each on 16 vCPUs (Intel Xeon).", "r²SCAN+rVV10 single point of a slab in our DFT code, 5 runs (35 to 99 atoms): 23 to 328 s each on 16 vCPUs (AMD EPYC, Intel Xeon)."]}